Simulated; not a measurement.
{"formula": "Sr2(HF2)(PF6)F2", "space_group": "P-1", "property": "spin–orbit splittings at the band edges", "method": {"name": "r²SCAN with spin–orbit coupling", "program": "dft", "known_error": "In our tests on 11 semiconductors with no atom heavier than tellurium, r²SCAN's split-off energies were typically 5% under the measured ones (in Carrier and Wei, arXiv:cond-mat/0403409), while its gaps are usually too narrow, and its spin splittings have had only one test against measurement (Sakano et al., arXiv:1205.3005)."}, "notes": ["The bands, and so the gap, were made self-consistent with spin–orbit coupling, with no atom moved.", "The crystal has an inversion, which with time reversal keeps every level twofold, so no band's spins are split.", "Coordinates of k are in the reciprocal axes of the conventional cell.", "The remaining notes are on the crystal's structure and ground state.", "The gap of a halide in r²SCAN is typically 25 to 35% too narrow, by our tests."], "caution": "The crystal's structure or ground state is in some doubt; see the notes after the results.", "structure": {"cell": {"a": 4.574, "b": 4.848, "c": 9.079, "alpha": 83.85, "beta": 69.22, "gamma": 77.27}, "sites": [["Sr", "2i", 0.3556, 0.568, 0.3234], ["P", "1a", 0, 0, 0], ["H", "1f", 0.5, 0, 0.5], ["F", "2i", 0.0938, -0.0222, 0.1573], ["F", "2i", 0.2103, 0.2396, 0.9269], ["F", "2i", 0.173, 0.5194, 0.6073], ["F", "2i", 0.3096, 0.7579, 0.922], ["F", "2i", 0.3974, 0.0398, 0.4003]], "relaxed_in": "r²SCAN", "starting_structure": "a calculated one from the Open Quantum Materials Database"}, "values": {"r²SCAN_gap_without_the_coupling_eV": 7.55, "r²SCAN_gap_with_the_coupling_eV": 7.55, "valence_top_at": "near k = (0.5, 0.5, 0.46)", "conduction_bottom_at": "Γ", "valence_spin_splitting_meV": 0, "valence_spin_splitting_coefficient_α_eV_Å": 0, "conduction_spin_splitting_meV": 0, "conduction_spin_splitting_coefficient_α_eV_Å": 0}, "ground_state": {"method": "r²SCAN", "program": "dft", "energy_above_hull_meV_per_atom": 14, "magnetic_order": "none"}, "notes_on_the_results": {"notes": ["Without the coupling, neither edge is a threefold level that lies clear of the other bands, so no split-off energy is given.", "The remaining notes are on the crystal's structure and ground state.", "The crystal's relaxation moved far from the starting structure."]}, "run_times": {"this_property": ["r²SCAN+SOC single point with band energies (14 atoms, 60 k-points, with a search for the band edges over many further k-points): 23 s on 16 vCPUs (Intel Xeon)."]}}